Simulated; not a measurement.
{"formula": "Rb3TlBe2F8", "space_group": "P-3m1", "property": "refractive index and optical absorption", "method": {"name": "r²SCAN by independent particles, moved to HSE06's gap, without excitons, local fields, phonons or spin–orbit coupling", "program": "dft", "known_error": "In our tests on 54 crystals with direct gaps over 1.2 eV, it missed the refractive index measured below the gap by 3% on average, while Abbe numbers were about a quarter too high, and absorption near the edge was often only half the measured."}, "notes": ["If p, d or f levels of Tl form a band edge, spin–orbit coupling mixes them, which can shrink the spread between polarisations.", "The onsets share the error of HSE06's gap. In our tests on ten halides of Tl or Pb, HSE06 without spin–orbit coupling missed the measured gap by 0.3 eV on average, either way.", "In our tests on five halides of Tl or Pb, HSE06's gap with the coupling was 0.4 to 1.0 eV narrower than the measured one.", "The remaining notes are on the crystal's structure and ground state.", "Without spin–orbit coupling, the gap in r²SCAN of a halide of Tl or Pb is typically about 10% too narrow.", "With spin–orbit coupling a gap in r²SCAN is usually too narrow, so it needn't be nearer the real one than the gap without."], "caution": "Some of these results are doubtful; see the notes after them.", "values": {"refractive_index_at_long_wavelengths": 1.49, "electronic_permittivity": 2.21, "refractive_index_at_589_nm": 1.5, "birefringence_at_long_wavelengths": 0.002, "birefringence_at_589_nm": 0.0, "abbe_number": 53, "onset_of_direct_absorption_at_1_per_μm_eV": 6.31, "onset_above_band_gap_eV": 0.03, "onset_of_direct_absorption_at_10_per_μm_eV": 6.32, "direct_absorption_at_589_nm_per_μm": 0, "efficiency_of_an_ideal_solar_cell_0.5_μm_thick_by_direct_absorption_percent": 0.0}, "structure": {"cell": {"a": 5.843, "c": 8.386}, "sites": [["Rb", "1a", 0, 0, 0], ["Rb", "2d", "1/3", "2/3", 0.2845], ["Tl", "1b", 0, 0, 0.5], ["Be", "2d", "1/3", "2/3", 0.7911], ["F", "2d", "1/3", "2/3", 0.9725], ["F", "6i", 0.1887, 0.8113, 0.7254]], "relaxed_in": "r²SCAN", "starting_structure": "a calculated one, made by putting other elements into a structure from the Materials Project or the Crystallography Open Database and relaxing it with the learned potential PET-OMat"}, "ground_state": {"method": "r²SCAN", "program": "dft", "energy_above_hull_meV_per_atom": 45, "magnetic_order": "none"}, "notes_on_the_results": {"notes": ["Every transition is moved up by 0.78 eV, which makes the least direct gap 6.31 eV, as in HSE06. The band gap in HSE06 is 6.28 eV, and without phonons nothing is absorbed between the two.", "The transition across r²SCAN's least direct gap, at M, is allowed: its Kane energy 2|p|²/m is 1.46 eV, as a mean over polarisations (2.2 across c and 0.00 along c).", "Some polarisation reaches 1 per μm at 6.31 eV, and at 7.42 eV all of them do, a spread of 1.12 eV. By axis, it is first reached at 6.31 eV across c and 7.42 eV along c.", "Up to 13 eV, the mean ε₂, smoothed by 0.1 eV, has 5 peaks, of which the lowest in energy and the most prominent are 1.8 at 6.5 eV, 1.6 at 7.1 eV, 2.2 at 8.5 eV and 0.87 at 10.3 eV.", "Spin–orbit coupling, which is left out, narrows the least direct gap by 0.27 eV, and may move the onsets by as much."]}, "run_times": {"this_property": ["HSE06 single point with band energies (14 atoms, 36 k-points, bands at 3 k-points): 9 s on 16 vCPUs (AMD EPYC).", "r²SCAN single point with independent-particle optics (14 atoms, 100 k-points, 104 bands, k·p interpolation between the k-points): 39 s on 4 vCPUs (Intel Xeon).", "r²SCAN single point with independent-particle optics (14 atoms, 100 k-points, 1 k-point for the optics, 34 empty bands): 15 s on 4 vCPUs (Intel Xeon).", "Together these used 6.0 vCPU-minutes."]}}